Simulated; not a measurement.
{"formula": "Sr3LuCrO6", "space_group": "R-3c", "property": "altermagnetism and spin splitting", "method": {"name": "r²SCAN+U (U = 1 eV on Cr)", "program": "dft", "known_error": "Its classing of a given order agreed with a second analysis for all 137 antiferromagnets in our tests, and r²SCAN overstated the largest splitting by 40% in the one metal that we set against photoemission (Yang et al., arXiv:2405.12575)."}, "notes": ["These values belong to the calculated collinear order, which may well not be the real one, and another order would have others.", "The remaining notes are on the crystal's structure and ground state.", "In our tests on oxides, the gap in r²SCAN with a U missed measured ones by 0.5 eV on average, and was about as often too wide as too narrow.", "r²SCAN+U can choose the wrong magnetic order, or give one to a crystal that really has none."], "values": {"is_altermagnet": true, "largest_spin_moment_within_a_sphere_μB": 2.42, "wave_type": "g", "mean_splitting_in_the_top_1_eV_of_filled_states_eV": 0.003, "mean_splitting_in_the_bottom_1_eV_of_empty_states_eV": 0.01, "largest_splitting_in_those_filled_states_eV": 0.021, "is_clearly_below_other_sorts_of_order": false, "best_other_order_less_best_altermagnet_meV_per_magnetic_atom": 0.3}, "structure": {"cell": {"a": 9.746, "c": 11.172}, "sites": [["Sr", "18e", 0.366, 0, 0.25], ["Lu", "6a", 0, 0, 0.25], ["Cr", "6b", 0, 0, 0], ["O", "36f", 0.0201, 0.1729, 0.3885]], "relaxed_in": "r²SCAN+U (U = 1 eV on Cr)", "starting_structure": "a guess, made by putting other elements into another crystal's structure, and relaxing or resizing it with learned potentials"}, "ground_state": {"method": "r²SCAN+U", "program": "dft", "energy_above_hull_meV_per_atom": 0, "magnetic_order": "antiferromagnetic"}, "notes_on_the_results": {"notes": ["In the calculated order, spins are opposed in all of the Cr–Cr pairs at 5.59 Å and in all at 5.93 Å. The real crystal's pattern can be another.", "It is an altermagnet, of g-wave type. No translation or inversion takes one spin's atoms to the other's, but a twofold rotation does. So the two spins' bands are split, with a sign that changes across four surfaces through Γ. Of the orders that were searched, the best that isn't an altermagnet lies within 0.5 meV per Cr of it, which is too close to rank. That compares the best order of each sort on the structure and k-points of the search's rougher runs, and so leaves out what each gains by relaxing. An order that alternates from cell to cell is no altermagnet. For each of the 3 distinct ways to double the cell, the one that is most like this order was also run, with no atom moved from this order's own relaxed structure. The lowest of those, which alternates across the (021) planes, lies 3 meV per Cr higher. The energy that is given for the best other order counts the lowest of the doubled cells too.", "The splittings leave out spin–orbit coupling, and are between each band and the same band of the other spin at its k-point. A mean splitting is over a mesh of 251 k-points that is skewed to keep off the planes where symmetry allows no splitting. The largest splitting found in the top 1 eV of the filled states is 0.021 eV, between −1.00 and −0.98 eV from the valence top, at a point near k = (0.19, 0.17, 0.59). Bands are paired in order of energy, which understates a splitting where they cross. Here k is in the reciprocal axes of the conventional cell."]}, "run_times": {"this_property": ["r²SCAN+U single point with band energies (22 atoms, 128 k-points, bands at 125 k-points, spin-polarised): 35 s on 16 vCPUs (AMD EPYC).", "r²SCAN+U single point, 4 runs (spin-polarised): from 23 s (22 atoms, 128 k-points) to 53 s (44 atoms, 64 k-points) on 16 vCPUs (Intel Xeon), summing to 2.3 min.", "Together these used 46 vCPU-minutes."]}}